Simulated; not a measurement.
{"formula": "YSbS", "space_group": "I4/mmm", "property": "plasma frequency and Fermi velocity", "method": {"name": "r²SCAN", "program": "The DFT code and BoltzTraP2 26.3.1", "known_error": "In our tests on 28 metals, its plasma frequencies missed the measured ones by 13% in the median and were mostly too high, most of all in the magnets Fe and FeSn, at 1.7 and 2.6 times the measured."}, "caution": "Some of these results are doubtful; see the notes after them.", "structure": {"cell": {"a": 4.066, "c": 17.399}, "sites": [["Y", "4e", 0, 0, 0.1548], ["Sb", "4c", 0, 0.5, 0], ["S", "4e", 0, 0, 0.3124]], "relaxed_in": "r²SCAN", "starting_structure": "a calculated one from the Alexandria database"}, "values": {"plasma_frequency_eV": null, "rms_fermi_velocity_1e5_m_per_s": null, "resistivity_times_mean_free_path_1e-16_ohm_m2": null}, "ground_state": {"method": "r²SCAN", "program": "dft", "energy_above_hull_meV_per_atom": 60, "magnetic_order": "none"}, "notes_on_the_results": {"notes": ["The sums over the Fermi surface are at 300 K, without spin–orbit coupling. The plasma frequency is Drude's, unscreened. All electrons are taken to have one mean free path λ, which isn't calculated. Correlations that make electrons heavier are left out. The figures below failed a check, so they are only a guide, and aren't given as values.", "The plasma frequency is 5.68 eV in the ab plane and 0.64 along c, with a root mean square of 4.65. The root-mean-square velocity is 13.3 × 10⁵ m/s. On their own k-mesh, these sums have 0.11 states per eV and atom at the Fermi level.", "The resistivity times λ is 22.8 × 10⁻¹⁶ Ω m² in the ab plane and 638 along c, with a harmonic mean of 33.6.", "These figures aren't quite converged: between the two densest k-meshes that were used, the lowest, the middle and the highest plasma frequency differ by 0.02, 0.33 and 0.33 eV, and their root mean square by 6%.", "These figures fail our check of the slopes at some points, where the interpolated ones are about 8% too shallow.", "The remaining notes are on the crystal's structure and ground state.", "Another structure of this formula, one built by analogy with a form of YPS, in space group P4/nmm, lies 13 meV per atom below the crystal."]}, "run_times": {"this_property": ["r²SCAN single point with band energies, 2 runs (6 atoms, 400 k-points): 10 s (bands at 60 k-points) and 14 s (bands at 157 k-points) on 4 vCPUs (AMD EPYC).", "r²SCAN single point with band energies, 17 runs (6 atoms, 400 k-points): from 6 s (bands at 351 k-points) to 32 s (bands at 2,970 k-points) on 16 vCPUs (AMD EPYC), summing to 4.8 min.", "BoltzTraP2, band interpolation and Boltzmann transport, 5 runs (6 atoms, 2 bands): from 5 s (60 irreducible k-points) to 53 s (2,208 irreducible k-points) on 4 vCPUs (AMD EPYC), summing to 85 s.", "BoltzTraP2, band interpolation and Boltzmann transport, 2 runs (6 atoms, 2 bands): 3.9 min (6,664 irreducible k-points) and 21 min (14,850 irreducible k-points) on 32 vCPUs.", "Together these used 14 vCPU-hours."]}}